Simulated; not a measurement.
{"formula": "Ba2InGa3Ge4", "space_group": "P-4m2", "property": "plasma frequency and Fermi velocity", "method": {"name": "r²SCAN", "program": "The DFT code and BoltzTraP2 26.3.1", "known_error": "In our tests on 28 metals, its plasma frequencies missed the measured ones by 13% in the median and were mostly too high, most of all in the magnets Fe and FeSn, at 1.7 and 2.6 times the measured."}, "notes": ["BoltzTraP2 interpolated the bands from 228 irreducible k-points. The sums over the Fermi surface are at 300 K, without spin–orbit coupling. The plasma frequency is Drude's, unscreened. All electrons are taken to have one mean free path λ, which isn't calculated. Correlations that make electrons heavier are left out."], "structure": {"cell": {"a": 4.878, "c": 10.1}, "sites": [["Ba", "2g", 0, 0.5, 0.2603], ["In", "1a", 0, 0, 0], ["Ga", "1b", 0.5, 0.5, 0], ["Ga", "2g", 0, 0.5, 0.6112], ["Ge", "1c", 0.5, 0.5, 0.5], ["Ge", "1d", 0, 0, 0.5], ["Ge", "2g", 0, 0.5, 0.868]], "relaxed_in": "r²SCAN", "starting_structure": "a calculated one from the Alexandria database"}, "values": {"plasma_frequency_eV": 5.34, "rms_fermi_velocity_1e5_m_per_s": 9.05, "resistivity_times_mean_free_path_1e-16_ohm_m2": 17.3, "lowest_plasma_frequency_eV": 1.32, "highest_plasma_frequency_eV": 6.47, "resistivity_times_mean_free_path_along_best_axis_1e-16_ohm_m2": 12.0, "resistivity_times_mean_free_path_along_worst_axis_1e-16_ohm_m2": 149}, "ground_state": {"method": "r²SCAN", "program": "dft", "energy_above_hull_meV_per_atom": 89, "magnetic_order": "none"}, "notes_on_the_results": {"notes": ["The plasma frequency is 6.47 eV in the ab plane and 1.32 along c, with a root mean square of 5.34. On their own k-mesh, these sums have 0.32 states per eV and atom at the Fermi level.", "The resistivity times λ is 12.0 × 10⁻¹⁶ Ω m² in the ab plane and 149 along c, with a harmonic mean of 17.3."]}, "run_times": {"this_property": ["r²SCAN single point with band energies (10 atoms, 192 k-points, bands at 40 k-points): 29 s on 4 vCPUs (AMD EPYC).", "r²SCAN single point with band energies, 4 runs (10 atoms, 192 k-points): from 13 s (bands at 105 k-points) to 39 s (bands at 320 k-points) on 16 vCPUs (AMD EPYC), summing to 1.7 min.", "BoltzTraP2, band interpolation and Boltzmann transport, 3 runs (10 atoms, 6 bands): from 7 s (40 irreducible k-points) to 11 s (228 irreducible k-points) on 4 vCPUs (AMD EPYC), summing to 27 s.", "Together these used 31 vCPU-minutes."]}}